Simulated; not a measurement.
{"formula": "Zr10CoSb5", "space_group": "I422", "property": "Mössbauer parameters", "of": {"nucleus": "121Sb"}, "method": {"name": "r²SCAN", "program": "dft", "known_error": "In our tests its isomer shifts missed 16 measured ones by 0.5 mm/s on average, and its quadrupole couplings missed 83 measured ones of various elements, three of them Sb's, by 10% in the median."}, "notes": ["The parameters are for atoms at rest. Velocities are for the γ ray of 37.13 keV. The coupling is eQVzz, for the ground level's tabulated quadrupole moment Q of −543 mb (Stone, IAEA, INDC(NDS)-0833, 2021). A site's number counts its element's sites in the structure's order.", "The hyperfine field rests on the calculated magnetic order, leaves out its orbital and dipolar parts, and isn't given as a value. At Sb in Pd₂MnSb it was 15% too large (Phys. Rev. C 13, OSTI 7362589).", "The isomer shift is against InSb, from the density at the nucleus by a straight line that is fitted to the measured shifts of 16 sites. In our tests that line put InSb itself at +0.47 mm/s, and not at zero. How well it ranks similar crystals hasn't been tested.", "Spin–orbit coupling is left out, which can move the gradients at and beside Sb. In our tests it moved some heavy elements' by next to nothing, and Bi's in Bi₂Se₃ by over half.", "The gradients are those of the magnetic state, whose order, uneven filling of the orbitals or slight distortion can give a site a gradient or an asymmetry that the structure's symmetry forbids.", "Where the asymmetry is near 1, the signs and Vzz's axis say little.", "The remaining notes are on the crystal's structure and ground state.", "r²SCAN can give a metal moments that are too large, or that the real one lacks, and can choose the wrong order."], "values": {"sites": {"Sb1": {"isomer_shift_mm_per_s": 2.54, "quadrupole_coupling_mm_per_s": -2.68, "Vzz_1e21_V_per_m2": 6.12, "asymmetry": 0, "Vzz_axis": "along c (towards a neighbouring Co)", "contact_hyperfine_field_T": null}, "Sb2": {"isomer_shift_mm_per_s": 2.22, "quadrupole_coupling_mm_per_s": -5.36, "Vzz_1e21_V_per_m2": 12.2, "asymmetry": 0.9, "Vzz_axis": "at 62° to its shortest bond (to Zr)", "contact_hyperfine_field_T": null}}, "mean_isomer_shift_mm_per_s": 2.28}, "structure": {"cell": {"a": 11.146, "c": 5.564}, "sites": [["Zr", "4c", 0, 0.5, 0], ["Zr", "16k", 0.0762, 0.2146, 0.7578], ["Co", "2a", 0, 0, 0], ["Sb", "2b", 0, 0, 0.5], ["Sb", "8j", 0.3368, 0.8368, 0.25]], "relaxed_in": "r²SCAN", "starting_structure": "a guess, made by putting other elements into a structure that a learned potential had relaxed, and scaling its cell"}, "ground_state": {"method": "r²SCAN", "program": "dft", "energy_above_hull_meV_per_atom": 0, "magnetic_order": "ferromagnetic"}, "notes_on_the_results": {"notes": ["At Sb1 the calculation gives a contact hyperfine field of +16.7 T, counted as positive along the crystal's net spin moment.", "At Sb2 the calculation gives a contact hyperfine field of −3.4 T, counted as positive along the crystal's net spin moment.", "By Löwdin's projections, Sb1's valence shell holds 1.43 s and 3.73 p electrons, of which the p orbital along the axis of Vzz holds 1.24 electrons, and the two across it 1.24 each on average; Sb2's valence shell holds 1.47 s and 3.75 p electrons, of which the p orbital along the axis of Vzz holds 1.22 electrons, and the two across it 1.26 each on average. These counts move charge from anions to cations, so they compare only between sites with like neighbours, and to about 0.03 electron. In our tests an imbalance of under 0.2 electron followed the gradient poorly. In a few test crystals an s electron was worth about −19 mm/s of shift, and a p electron +1."]}, "run_times": {"this_property": ["r²SCAN single point with electric field gradients, 2 runs (16 atoms, spin-polarised): 1.9 min (648 k-points) and 3.3 min (320 k-points) on 16 vCPUs.", "r²SCAN single point (16 atoms, 768 k-points, spin-polarised): 6.4 min on 16 vCPUs (Intel Xeon).", "Together these used 3.1 vCPU-hours."]}}